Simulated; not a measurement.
{"formula": "LaMnIrSi2", "space_group": "I-4m2", "property": "Mössbauer parameters", "of": {"nucleus": "193Ir"}, "method": {"name": "r²SCAN", "program": "dft", "known_error": "These runs use the DFT code's usual PAW data, as the ground state did."}, "notes": ["The hyperfine field rests on the calculated magnetic order, leaves out its orbital and dipolar parts, which can be as large, and isn't given as a value. It has hardly been tested at this nucleus, and may be several times off.", "Spin–orbit coupling is left out, which can move the gradients at and beside Ir. In our tests it moved some heavy elements' by next to nothing, and Bi's in Bi₂Se₃ by over half.", "The gradients are those of the magnetic state, whose order, uneven filling of the orbitals or slight distortion can give a site a gradient or an asymmetry that the structure's symmetry forbids.", "The remaining notes are on the crystal's structure and ground state.", "r²SCAN can give a metal moments that are too large, or that the real one lacks, and can choose the wrong order."], "structure": {"cell": {"a": 4.09, "c": 10.578}, "sites": [["La", "2a", 0, 0, 0], ["Mn", "2c", 0, 0.5, 0.25], ["Ir", "2d", 0, 0.5, 0.75], ["Si", "4e", 0, 0, 0.3779]], "relaxed_in": "r²SCAN", "starting_structure": "a calculated one from the Open Quantum Materials Database"}, "values": {"sites": {"Ir": {"isomer_shift_mm_per_s": 0.12, "quadrupole_splitting_mm_per_s": -0.45, "Vzz_1e21_V_per_m2": -2.82, "asymmetry": 0.44, "Vzz_axis": "at 51° to its shortest bond (to Si)", "contact_hyperfine_field_T": null}}}, "ground_state": {"method": "r²SCAN", "program": "dft", "energy_above_hull_meV_per_atom": 0, "magnetic_order": "antiferromagnetic"}, "notes_on_the_results": {"notes": ["The parameters are for atoms at rest. Velocities are for the γ ray of 73 keV. The splitting has the sign of eQVzz, for the ground level's tabulated quadrupole moment Q of +751 mb (Stone, IAEA, INDC(NDS)-0833, 2021).", "At Ir the calculation gives a contact hyperfine field of size 9.7 T.", "By Löwdin's projections in the DFT code, Ir's d orbitals hold 8.09 electrons, and dxy + dx²−y² − (dxz + dyz)/2 − dz² is +0.01, with z along the axis of Vzz. These counts move charge from anions to cations, so they compare only between sites with like neighbours, and to about 0.03 electron. A positive imbalance makes Vzz more positive, but uneven p orbitals, which aren't counted, often outweigh it.", "The isomer shift is against Ir metal, from the density at the nucleus by a straight line that is fitted to the measured shifts of 7 sites. So few sites make the known error itself unsure, and five of them are complex ions, which we calculated in salts of our own choice."]}, "run_times": {"this_property": ["r²SCAN single point with electric field gradients (10 atoms, 2,304 k-points, spin-polarised): 3.0 min on 16 vCPUs (Intel Xeon).", "r²SCAN single point with electric field gradients on a coarser k-mesh as a check (10 atoms, 1,152 k-points, spin-polarised): 2.1 min on 16 vCPUs (Intel Xeon).", "r²SCAN single point (10 atoms, 540 k-points, spin-polarised): 84 s on 16 vCPUs (AMD EPYC).", "Together these used 1.7 vCPU-hours."]}}